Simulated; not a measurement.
{"material": "P6₃/mmc Er(0001) on Fm-3m LaH₂(111)", "family": "joints between two conductors", "design": {"substrate": "LaH2", "film": "Er", "fit": 1}, "method": "One abrupt interface between two stoichiometric slabs in vacuum, at 0 K, with the film strained to the substrate. Indices are on the axes of each space group's standard setting. Each crystal was relaxed beforehand in r²SCAN+rVV10 in VASP. The learned potential PET-MAD ranked its faces and endings, and with D3 chose the arrangement, and but for magnetic metals and some other magnets set the film's thinning and inner displacements and each slab's far face, which DFT holds as they are. r²SCAN+rVV10 in our DFT code (PAW, 480 eV, dipole correction) relaxed up to 6 Å on each side of the interface, and the same atoms of each slab alone, for up to three pairs of endings. The values are those of the pair with the highest work of separation less the cost of its two cuts, which is the potential's less what the bare slabs gain in DFT.", "check_against_measurements": {"summary": "The works were compared with published values for 30 pairs. The 6 pairs of solid elements, whose values rest on estimated surface energies, were 0.27 J/m² off (root mean square), but the 24 of a metal on a carbide, nitride or boride, mostly measured as liquid drops and then raised by 28% (the median by which the solid metals' calculated surface energies exceed their liquids' measured surface tensions), were 1.3 J/m² too high on average, and their differences hardly beat predicting none (1.15 against 1.26 J/m²). The work functions of 41 faces, nearly all of elements, were 0.31 eV off, and 0.11 eV too low on average. Works between other compounds, and the distance, are unchecked. About a fifth of the library was added after this comparison: most of its magnets, ordered alloys and semimetals, every crystal of over 24 atoms, and those with Pr, Nd or a noble gas.", "properties": {"work of separation": {"bar": "missed, with an error in a change of 1.18 J/m², against a bar of 0.45 and 1.44 for predicting no change", "least_change_taken_as_resolved": "1.45 J/m²"}, "contact potential": {"bar": "missed, with an error in a change of 0.41 eV, against a bar of 0.30 and 0.82 for predicting no change", "least_change_taken_as_resolved": "0.45 eV"}}}, "known_limit": "Where our DFT code holds a lanthanide's 4f shell in the core, it uses pslibrary's PAW files with an added f projector. That projector was set by agreement with VASP, so a repeat in VASP isn't wholly independent.", "warnings": ["The 4f electrons of Er are held in the core, as for a trivalent atom, by pslibrary's PAW files with an added f projector that was set by agreement with VASP.", "Nothing tests how far the two crystals would react in time, or whether this interface could be grown. Other faces, endings or oxygen contents can give very different values."], "substrate": {"formula": "LaH2", "space_group": "Fm-3m", "lattice_lengths_A": [5.651, 5.651, 5.651], "face": "(111)", "cells_in_the_ending": 1, "outer_planes_before_relaxing": "H, La at 0.8 Å, H at 1.6 Å", "on_the_relaxed_bare_face": "each element's outermost atom lies at a depth of 0.0 Å for H and 0.9 Å for La", "bare_work_function_eV": 2.58}, "film": {"formula": "Er", "space_group": "P6_3/mmc", "lattice_lengths_A": [3.568, 3.568, 5.516], "face": "(0001)", "cells_in_the_ending": 1, "outer_planes_before_relaxing": "Er, Er at 2.8 Å", "note": "The lattice lengths are the unstrained crystal's, and the bare levels the strained film's.", "bare_work_function_eV": 3.44}, "fit": "9 cells of Er(0001) on 7 of LaH₂(111), with [1-210] along [2-31], in 96.8 Å² and 129 atoms; the film is strained by −1.2% and −1.2% in the plane and +1.1% along its normal", "values": {"work_of_separation_J_per_m2": 1.65, "shortest_distance_across_A": 2.22, "contact_potential_eV": 0.85}, "standard_errors": {}, "definitions": {"work_of_separation_J_per_m2": "The energy to part the interface into two relaxed slabs, with the film still strained.", "shortest_distance_across_A": "The shortest distance between an atom of the substrate and one of the film.", "contact_potential_eV": "The film's work function less the substrate's, on the bare faces that join."}, "search": ["the learned potential PET-MAD, with D3's dispersion, relaxed 32 placings, and has a work of separation of 1.50 J/m² for this one", "LaH₂ ends, before relaxing and in one cell of its face, in H, La at 0.8 Å, H at 1.6 Å", "Er ends, before relaxing and in one cell of its face, in Er, Er at 2.8 Å", "the potential has no spin, and was given Y in place of Er"], "other_endings": [], "bonding": "shortest distance across 2.22 Å (Er–H, the film's atom first); contacts within 1.17 times their covalent radii and 0.7 Å of both atoms' shortest: Er–H 9.3 per nm² at 2.22–2.47 Å", "structure": {"cell_A": [[-1.998, 10.381, 0.0], [-7.991, -6.921, 0.0], [0.0, 0.0, 38.4]], "symbols": "H La H H La H H La H H La H H La H H La H H La H H La H H La H H La H H La H H La H H La H H La H H La H H La H H La H H La H H La H H La H H La H H La H H La H H La H H La H H La H H La H H La H Er Er Er Er Er Er Er Er Er Er Er Er Er Er Er Er Er Er Er Er Er Er Er Er Er Er Er Er Er Er Er Er Er Er Er Er Er Er Er Er Er Er Er Er Er", "substrate_atoms": 84, "positions_from_the_learned_potential_A": [[-6.0, -1.15, 6.6], [-5.99, -3.46, 7.49], [-4.01, -2.31, 8.21], [-5.99, -3.46, 9.83], [-3.99, -2.31, 10.68], [-5.99, -1.15, 11.5], [-4.0, -2.31, 13.13], [-5.99, -1.16, 13.97], [-5.98, -3.46, 14.78], [-5.99, -1.16, 16.4], [-5.93, -3.49, 17.24], [-3.97, -2.24, 18.17], [-8.0, 2.31, 6.6], [-7.99, -0.0, 7.49], [-6.0, 1.15, 8.21], [-7.99, 0.0, 9.83], [-5.99, 1.15, 10.68], [-7.99, 2.31, 11.5], [-5.99, 1.15, 13.13], [-7.98, 2.3, 13.94], [-8.0, -0.01, 14.77], [-7.97, 2.26, 16.35], [-8.02, -0.04, 17.24], [-6.01, 1.17, 18.27], [-4.0, 2.31, 6.6], [-4.0, -0.0, 7.49], [-2.01, 1.15, 8.21], [-4.0, 0.0, 9.83], [-2.0, 1.15, 10.68], [-4.0, 2.31, 11.5], [-2.0, 1.15, 13.13], [-3.99, 2.31, 13.95], [-4.0, 0.01, 14.77], [-3.98, 2.35, 16.38], [-3.99, 0.07, 17.23], [-1.92, 1.18, 18.0], [-6.0, 5.77, 6.6], [-5.99, 3.46, 7.49], [-4.01, 4.61, 8.21], [-5.99, 3.46, 9.83], [-3.99, 4.61, 10.68], [-5.99, 5.77, 11.5], [-4.0, 4.61, 13.13], [-5.99, 5.76, 13.95], [-6.0, 3.46, 14.74], [-5.98, 5.75, 16.39], [-6.02, 3.43, 17.18], [-3.99, 4.58, 18.7], [-8.0, -4.61, 6.6], [-2.0, 10.38, 7.49], [-8.0, 4.61, 8.21], [-0.0, 0.0, 9.83], [-7.99, 4.61, 10.68], [-7.99, -4.61, 11.5], [-7.99, 4.61, 13.13], [-7.98, -4.61, 13.94], [-2.0, 10.38, 14.69], [-7.96, -4.58, 16.36], [-9.97, 3.46, 17.14], [-7.98, 4.54, 18.0], [-2.0, 5.77, 6.6], [-2.0, 3.46, 7.49], [-8.0, -2.31, 8.21], [-2.0, 3.46, 9.83], [-7.99, -2.31, 10.68], [-2.0, 5.77, 11.5], [-7.99, -2.31, 13.13], [-2.0, 5.77, 13.95], [-1.99, 3.46, 14.74], [-2.02, 5.76, 16.39], [-1.94, 3.44, 17.18], [-8.02, -2.35, 18.35], [-2.0, -1.15, 6.6], [-4.0, 6.92, 7.49], [-2.01, 8.07, 8.21], [-4.0, 6.92, 9.83], [-2.0, 8.07, 10.68], [-2.0, -1.15, 11.5], [-2.0, 8.07, 13.13], [-2.0, -1.16, 13.94], [-4.0, 6.92, 14.74], [-2.03, -1.15, 16.35], [-4.0, 6.97, 17.2], [-2.05, 8.11, 17.99], [-3.93, -0.82, 31.8], [-5.94, -1.19, 29.0], [-3.94, -0.81, 26.08], [-5.94, -1.19, 23.15], [-3.92, -1.21, 20.25], [-7.26, 0.34, 31.8], [-9.27, -0.04, 29.0], [-7.27, 0.34, 26.08], [-9.2, -0.05, 23.14], [-6.95, 0.55, 20.3], [-2.6, 8.41, 31.8], [-4.61, 8.03, 29.0], [-2.61, 8.42, 26.08], [-4.55, 7.99, 23.15], [-2.41, 8.36, 20.2], [-4.6, 2.64, 31.8], [-6.6, 2.27, 29.0], [-4.61, 2.65, 26.08], [-6.6, 2.35, 23.14], [-4.47, 2.68, 20.3], [-7.93, 3.8, 31.8], [-9.93, 3.42, 29.0], [-7.94, 3.8, 26.08], [-9.94, 3.41, 23.15], [-8.01, 4.01, 20.21], [-1.27, 1.49, 31.8], [-3.27, 1.11, 29.0], [-1.28, 1.5, 26.08], [-3.32, 1.04, 23.13], [-1.44, 1.35, 20.2], [-5.26, 6.1, 31.8], [-7.27, 5.73, 29.0], [-5.27, 6.11, 26.08], [-5.32, -4.6, 23.15], [-5.3, 5.94, 20.33], [-6.59, -3.12, 31.8], [-8.6, -3.5, 29.0], [-6.61, -3.12, 26.08], [-0.68, 3.38, 23.13], [-6.9, -2.96, 20.34], [-1.93, 4.95, 31.8], [-3.94, 4.57, 29.0], [-1.94, 4.96, 26.08], [-3.93, 4.56, 23.16], [-1.99, 5.06, 20.3]], "relaxed_positions_A": [[-6.0, -1.15, 6.6], [-5.99, -3.46, 7.49], [-4.01, -2.31, 8.21], [-5.99, -3.46, 9.83], [-3.99, -2.31, 10.68], [-5.99, -1.15, 11.5], [-4.0, -2.31, 13.13], [-5.99, -1.16, 13.98], [-5.98, -3.46, 14.83], [-5.99, -1.16, 16.45], [-5.98, -3.5, 17.26], [-3.97, -2.3, 18.22], [-8.0, 2.31, 6.6], [-7.99, -0.0, 7.49], [-6.0, 1.15, 8.21], [-7.99, 0.0, 9.83], [-5.99, 1.15, 10.68], [-7.99, 2.31, 11.5], [-5.99, 1.15, 13.13], [-7.99, 2.3, 13.94], [-8.0, -0.01, 14.82], [-7.96, 2.26, 16.37], [-8.02, 0.0, 17.26], [-5.93, 1.22, 18.34], [-4.0, 2.31, 6.6], [-4.0, -0.0, 7.49], [-2.01, 1.15, 8.21], [-4.0, 0.0, 9.83], [-2.0, 1.15, 10.68], [-4.0, 2.31, 11.5], [-2.0, 1.15, 13.13], [-3.99, 2.31, 13.94], [-4.0, 0.01, 14.81], [-3.98, 2.32, 16.4], [-3.96, 0.02, 17.24], [-1.92, 1.19, 17.96], [-6.0, 5.77, 6.6], [-5.99, 3.46, 7.49], [-4.01, 4.61, 8.21], [-5.99, 3.46, 9.83], [-3.99, 4.61, 10.68], [-5.99, 5.77, 11.5], [-4.0, 4.61, 13.13], [-5.99, 5.76, 13.95], [-6.0, 3.46, 14.75], [-5.99, 5.75, 16.41], [-6.01, 3.43, 17.18], [-3.97, 4.57, 18.74], [-8.0, -4.61, 6.6], [-2.0, 10.38, 7.49], [-8.0, 4.61, 8.21], [-0.0, 0.0, 9.83], [-7.99, 4.61, 10.68], [-7.99, -4.61, 11.5], [-7.99, 4.61, 13.13], [-7.98, -4.61, 13.94], [-1.99, 10.38, 14.71], [-7.97, -4.58, 16.37], [-9.98, 3.45, 17.15], [-7.98, 4.52, 17.96], [-2.0, 5.77, 6.6], [-2.0, 3.46, 7.49], [-8.0, -2.31, 8.21], [-2.0, 3.46, 9.83], [-7.99, -2.31, 10.68], [-2.0, 5.77, 11.5], [-7.99, -2.31, 13.13], [-2.0, 5.76, 13.95], [-1.99, 3.46, 14.75], [-2.0, 5.77, 16.42], [-1.96, 3.44, 17.18], [-8.08, -2.31, 18.4], [-2.0, -1.15, 6.6], [-4.0, 6.92, 7.49], [-2.01, 8.07, 8.21], [-4.0, 6.92, 9.83], [-2.0, 8.07, 10.68], [-2.0, -1.15, 11.5], [-2.0, 8.07, 13.13], [-2.0, -1.15, 13.94], [-4.0, 6.93, 14.75], [-2.03, -1.17, 16.36], [-4.0, 6.95, 17.19], [-2.06, 8.1, 17.95], [-3.94, -0.82, 31.51], [-5.94, -1.2, 28.71], [-3.95, -0.82, 25.79], [-5.94, -1.2, 23.04], [-3.94, -1.27, 20.24], [-7.26, 0.33, 31.51], [-9.27, -0.05, 28.71], [-7.28, 0.33, 25.79], [-9.16, -0.06, 22.96], [-6.92, 0.55, 20.29], [-2.6, 8.4, 31.51], [-4.61, 8.03, 28.71], [-2.61, 8.41, 25.79], [-4.53, 7.97, 23.03], [-2.42, 8.35, 20.12], [-4.6, 2.64, 31.51], [-6.61, 2.26, 28.71], [-4.61, 2.64, 25.79], [-6.6, 2.37, 23.02], [-4.46, 2.69, 20.22], [-7.93, 3.79, 31.51], [-9.94, 3.41, 28.71], [-7.94, 3.79, 25.79], [-9.94, 3.42, 22.98], [-8.01, 4.02, 20.12], [-1.27, 1.48, 31.51], [-3.28, 1.11, 28.71], [-1.28, 1.49, 25.79], [-3.36, 1.01, 22.95], [-1.44, 1.34, 20.12], [-5.27, 6.1, 31.51], [-7.28, 5.72, 28.71], [-5.28, 6.1, 25.79], [-5.31, -4.56, 22.98], [-5.29, 5.91, 20.29], [-6.6, -3.13, 31.51], [-8.61, -3.51, 28.71], [-6.61, -3.13, 25.79], [-0.7, 3.36, 23.03], [-6.97, -2.94, 20.31], [-1.94, 4.94, 31.51], [-3.95, 4.57, 28.71], [-1.95, 4.95, 25.79], [-3.93, 4.55, 23.02], [-2.06, 5.04, 20.24]], "largest_force_eV_per_A": 0.027}, "run_times": ["structure search with the learned potential PET-MAD and D3 (129 atoms): 141 s on 16 vCPUs (AMD EPYC).", "r²SCAN+rVV10 relaxation of a slab in our DFT code, 3 runs (45 to 129 atoms): 42 to 306 s each on 16 vCPUs (AMD EPYC).", "r²SCAN+rVV10 single point of a slab in our DFT code, 3 runs (45 to 129 atoms): 35 to 350 s each on 16 vCPUs (AMD EPYC)."]}